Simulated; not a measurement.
{"material": "R-3m Pt₂Te₃(0001) on P-3m1 Ni₂In₃(10-10)", "family": "joints between two conductors", "design": {"substrate": "Ni2In3", "film": "Pt2Te3", "fit": 1}, "method": "One abrupt interface between two stoichiometric slabs in vacuum, at 0 K, with the film strained to the substrate. Indices are on the axes of each space group's standard setting. Each crystal was relaxed beforehand in r²SCAN+rVV10 in VASP. The learned potential PET-MAD ranked its faces and endings, and with D3 chose the arrangement, and but for magnetic metals and some other magnets set the film's thinning and inner displacements and each slab's far face, which DFT holds as they are. r²SCAN+rVV10 in our DFT code (PAW, 480 eV, dipole correction) relaxed up to 6 Å on each side of the interface, and the same atoms of each slab alone, for up to three pairs of endings. The values are those of the pair with the highest work of separation less the cost of its two cuts, which is the potential's less what the bare slabs gain in DFT.", "check_against_measurements": {"summary": "The works were compared with published values for 30 pairs. The 6 pairs of solid elements, whose values rest on estimated surface energies, were 0.27 J/m² off (root mean square), but the 24 of a metal on a carbide, nitride or boride, mostly measured as liquid drops and then raised by 28% (the median by which the solid metals' calculated surface energies exceed their liquids' measured surface tensions), were 1.3 J/m² too high on average, and their differences hardly beat predicting none (1.15 against 1.26 J/m²). The work functions of 41 faces, nearly all of elements, were 0.31 eV off, and 0.11 eV too low on average. Works between other compounds, and the distance, are unchecked. About a fifth of the library was added after this comparison: most of its magnets, ordered alloys and semimetals, every crystal of over 24 atoms, and those with Pr, Nd or a noble gas.", "properties": {"work of separation": {"bar": "missed, with an error in a change of 1.18 J/m², against a bar of 0.45 and 1.44 for predicting no change", "least_change_taken_as_resolved": "1.45 J/m²"}, "contact potential": {"bar": "missed, with an error in a change of 0.41 eV, against a bar of 0.30 and 0.82 for predicting no change", "least_change_taken_as_resolved": "0.45 eV"}}}, "warnings": ["Nothing tests how far the two crystals would react in time, or whether this interface could be grown. Other faces, endings or oxygen contents can give very different values."], "substrate": {"formula": "Ni2In3", "space_group": "P-3m1", "lattice_lengths_A": [4.377, 4.377, 5.264], "face": "(10-10)", "cells_in_the_ending": 1, "outer_planes_before_relaxing": "NiIn, NiIn at 1.3 Å, In at 2.5 Å", "on_the_relaxed_bare_face": "each element's outermost atom lies at a depth of 0.0 Å for In and 0.2 Å for Ni", "bare_work_function_eV": 4.32}, "film": {"formula": "Pt2Te3", "space_group": "R-3m", "lattice_lengths_A": [4.014, 4.014, 51.778], "face": "(0001)", "cells_in_the_ending": 1, "outer_planes_before_relaxing": "Te, Pt at 1.4 Å, Te at 2.7 Å", "on_the_relaxed_bare_face": "each element's outermost atom lies at a depth of 0.0 Å for Te and 1.4 Å for Pt", "note": "The lattice lengths are the unstrained crystal's, and the bare levels the strained film's.", "bare_work_function_eV": 4.6}, "fit": "7 cells of Pt₂Te₃(0001) on 4 of Ni₂In₃(10-10), with [1-540] along [2-42-3], in 92.2 Å² and 150 atoms; the film is strained by −0.9% and −4.8% in the plane and +4.8% along its normal", "values": {"work_of_separation_J_per_m2": 1.05, "shortest_distance_across_A": 2.44, "contact_potential_eV": 0.29}, "standard_errors": {}, "definitions": {"work_of_separation_J_per_m2": "The energy to part the interface into two relaxed slabs, with the film still strained.", "shortest_distance_across_A": "The shortest distance between an atom of the substrate and one of the film.", "contact_potential_eV": "The film's work function less the substrate's, on the bare faces that join."}, "search": ["the learned potential PET-MAD, with D3's dispersion, relaxed 32 placings of 2 pairs of endings, and has a work of separation of 1.20 J/m² for this one", "Ni₂In₃ ends, before relaxing and in one cell of its face, in NiIn, NiIn at 1.3 Å, In at 2.5 Å", "Pt₂Te₃ ends, before relaxing and in one cell of its face, in Te, Pt at 1.4 Å, Te at 2.7 Å"], "other_endings": ["in the same DFT with Ni₂In₃ ending in In, NiIn at 1.3 Å, NiIn at 2.5 Å, which ranks 0.36 J/m² behind: contact potential +0.40 eV and work of separation 0.70 J/m², with a bare work function of 4.20 eV for Ni₂In₃ and Te–In nearest across (its joined cell's furthest atom, of In, moved 0.40 Å)"], "bonding": "shortest distance across 2.44 Å (Te–Ni, the film's atom first); contacts within 1.17 times their covalent radii and 0.7 Å of both atoms' shortest: Te–Ni 4.3 per nm² at 2.44–2.68 Å, Te–In 5.4 per nm² at 3.04–3.20 Å", "structure": {"cell_A": [[8.754, 5.264, 0.0], [-8.754, 5.264, 0.0], [0.0, 0.0, 44.8]], "symbols": "In Ni In Ni In In Ni In Ni In In Ni In Ni In In Ni In Ni In In Ni In Ni In In Ni In Ni In In Ni In Ni In In Ni In Ni In In Ni In Ni In In Ni In Ni In In Ni In Ni In In Ni In Ni In In Ni In Ni In In Ni In Ni In In Ni In Ni In In Ni In Ni In Te Pt Te Te Pt Pt Te Te Pt Te Te Pt Te Te Pt Pt Te Te Pt Te Te Pt Te Te Pt Pt Te Te Pt Te Te Pt Te Te Pt Pt Te Te Pt Te Te Pt Te Te Pt Pt Te Te Pt Te Te Pt Te Te Pt Pt Te Te Pt Te Te Pt Te Te Pt Pt Te Te Pt Te", "substrate_atoms": 80, "positions_from_the_learned_potential_A": [[-2.18, 4.99, 6.59], [0.0, 9.8, 7.87], [-0.0, 7.15, 7.75], [-2.19, 6.0, 9.13], [-2.19, 8.63, 9.19], [0.0, 5.3, 10.39], [6.57, 4.5, 11.67], [-2.19, 7.11, 11.68], [-4.38, 6.01, 12.91], [4.38, 3.4, 12.91], [-2.19, 5.26, 14.18], [-0.0, 9.78, 15.44], [-0.0, 7.13, 15.44], [-2.18, 6.01, 16.68], [-2.19, 8.64, 16.75], [-4.37, 5.32, 17.94], [6.6, 4.48, 19.19], [-2.16, 7.04, 19.4], [-4.45, 6.09, 20.4], [4.39, 3.45, 20.3], [-6.56, 4.99, 6.59], [4.38, 4.53, 7.87], [-4.38, 7.15, 7.75], [-6.56, 6.0, 9.13], [2.19, 3.37, 9.19], [-4.38, 5.3, 10.39], [2.19, 4.5, 11.67], [2.19, 1.85, 11.68], [0.0, 0.74, 12.91], [0.0, 3.4, 12.91], [-6.57, 5.26, 14.18], [4.38, 4.52, 15.44], [-4.38, 7.13, 15.44], [-6.55, 6.02, 16.67], [2.18, 3.4, 16.73], [0.0, 0.04, 17.9], [2.2, 4.49, 19.21], [2.13, 1.82, 19.32], [-0.04, 0.77, 20.35], [-0.08, 3.42, 20.34], [2.19, 4.99, 6.59], [-4.37, 4.53, 7.87], [4.38, 7.15, 7.75], [2.19, 6.0, 9.13], [2.19, 8.63, 9.19], [4.38, 5.3, 10.39], [-6.56, 4.5, 11.67], [2.19, 7.11, 11.68], [0.0, 6.01, 12.91], [0.0, 8.67, 12.91], [2.19, 5.26, 14.18], [-4.38, 4.52, 15.44], [4.38, 7.13, 15.44], [2.17, 6.02, 16.69], [2.19, 8.66, 16.75], [0.0, 5.33, 17.97], [-6.55, 4.53, 19.2], [2.24, 7.06, 19.35], [0.1, 6.02, 20.53], [0.07, 8.74, 20.34], [6.57, 4.99, 6.59], [0.0, 4.53, 7.87], [-0.0, 1.89, 7.75], [6.57, 6.0, 9.13], [-2.19, 3.37, 9.19], [0.0, 0.03, 10.39], [-2.19, 4.5, 11.67], [-2.19, 1.85, 11.68], [4.38, 6.01, 12.91], [-4.38, 3.4, 12.91], [6.57, 5.26, 14.18], [-0.0, 4.52, 15.44], [-0.0, 1.86, 15.44], [6.56, 6.01, 16.67], [-2.19, 3.4, 16.73], [4.38, 5.31, 17.91], [-2.21, 4.5, 19.2], [-2.23, 1.8, 19.3], [4.44, 5.98, 20.39], [-4.39, 3.47, 20.45], [-2.69, 4.27, 38.21], [-4.33, 2.73, 36.74], [-2.23, 1.95, 35.3], [-2.61, 4.14, 32.52], [-4.26, 2.61, 31.24], [-4.67, 4.85, 29.73], [-2.57, 4.06, 28.44], [4.59, 7.75, 25.82], [-2.12, 1.73, 24.27], [-2.51, 3.96, 22.89], [2.32, 8.78, 38.21], [0.67, 7.24, 36.74], [2.77, 6.46, 35.3], [2.39, 8.66, 32.52], [0.74, 7.12, 31.24], [0.33, 9.36, 29.73], [2.44, 8.58, 28.44], [0.81, 7.02, 25.8], [2.9, 6.27, 24.33], [2.54, 8.49, 22.95], [-5.19, 7.27, 38.21], [-6.84, 5.74, 36.74], [-4.73, 4.95, 35.3], [-5.11, 7.15, 32.52], [-6.76, 5.62, 31.24], [1.58, 2.59, 29.73], [-5.07, 7.07, 28.44], [-6.74, 5.56, 25.73], [-4.59, 4.72, 24.42], [-4.95, 6.82, 22.74], [-1.43, 8.03, 38.21], [-3.08, 6.49, 36.74], [-0.98, 5.71, 35.3], [-1.36, 7.9, 32.52], [-3.01, 6.37, 31.24], [5.34, 3.34, 29.73], [-1.32, 7.82, 28.44], [-2.94, 6.31, 25.75], [-0.82, 5.5, 24.34], [-1.2, 7.66, 22.84], [-0.18, 1.26, 38.21], [6.92, 4.98, 36.74], [0.27, 9.47, 35.3], [-0.11, 1.14, 32.52], [6.99, 4.87, 31.24], [-2.17, 1.84, 29.73], [-0.07, 1.06, 28.44], [6.98, 4.75, 25.69], [0.38, 9.24, 24.33], [-0.04, 0.9, 22.77], [1.07, 5.02, 38.21], [-0.58, 3.48, 36.74], [1.52, 2.7, 35.3], [1.14, 4.9, 32.52], [-0.51, 3.36, 31.24], [-0.92, 5.6, 29.73], [1.18, 4.82, 28.44], [-0.4, 3.24, 25.67], [1.64, 2.47, 24.11], [1.2, 4.85, 22.66], [4.82, 5.77, 38.21], [3.17, 4.23, 36.74], [5.27, 3.45, 35.3], [4.89, 5.65, 32.52], [3.24, 4.11, 31.24], [2.83, 6.35, 29.73], [4.94, 5.57, 28.44], [3.25, 3.98, 25.64], [-3.38, 8.48, 24.18], [4.93, 5.53, 22.77]], "relaxed_positions_A": [[-2.18, 4.99, 6.59], [0.0, 9.8, 7.87], [-0.0, 7.15, 7.75], [-2.19, 6.0, 9.13], [-2.19, 8.63, 9.19], [0.0, 5.3, 10.39], [6.57, 4.5, 11.67], [-2.19, 7.11, 11.68], [-4.38, 6.01, 12.91], [4.38, 3.4, 12.91], [-2.19, 5.26, 14.18], [0.0, 9.78, 15.44], [0.0, 7.13, 15.44], [-2.18, 5.99, 16.66], [-2.19, 8.63, 16.75], [-4.36, 5.34, 17.95], [6.61, 4.47, 19.17], [-2.13, 7.04, 19.41], [-4.45, 6.13, 20.41], [4.38, 3.47, 20.28], [-6.56, 4.99, 6.59], [4.38, 4.53, 7.87], [-4.38, 7.15, 7.75], [-6.56, 6.0, 9.13], [2.19, 3.37, 9.19], [-4.38, 5.3, 10.39], [2.19, 4.5, 11.67], [2.19, 1.85, 11.68], [0.0, 0.74, 12.91], [0.0, 3.4, 12.91], [-6.57, 5.26, 14.18], [4.38, 4.52, 15.44], [-4.38, 7.13, 15.44], [-6.55, 6.0, 16.67], [2.19, 3.39, 16.72], [0.02, 0.04, 17.93], [2.2, 4.49, 19.16], [2.13, 1.83, 19.31], [-0.04, 0.78, 20.38], [-0.08, 3.41, 20.33], [2.19, 4.99, 6.59], [-4.37, 4.53, 7.87], [4.38, 7.15, 7.75], [2.19, 6.0, 9.13], [2.19, 8.63, 9.19], [4.38, 5.3, 10.39], [-6.56, 4.5, 11.67], [2.19, 7.11, 11.68], [0.0, 6.01, 12.91], [0.0, 8.67, 12.91], [2.19, 5.26, 14.18], [-4.38, 4.52, 15.44], [4.38, 7.13, 15.44], [2.19, 6.0, 16.67], [2.2, 8.65, 16.75], [0.01, 5.32, 17.96], [-6.52, 4.53, 19.19], [2.28, 7.07, 19.34], [0.19, 5.98, 20.46], [0.09, 8.72, 20.37], [6.57, 4.99, 6.59], [0.0, 4.53, 7.87], [-0.0, 1.89, 7.75], [6.57, 6.0, 9.13], [-2.19, 3.37, 9.19], [0.0, 0.03, 10.39], [-2.19, 4.5, 11.67], [-2.19, 1.85, 11.68], [4.38, 6.01, 12.91], [-4.38, 3.4, 12.91], [6.57, 5.26, 14.18], [0.0, 4.52, 15.44], [0.0, 1.86, 15.44], [6.58, 5.99, 16.66], [-2.18, 3.39, 16.73], [4.39, 5.3, 17.92], [-2.18, 4.51, 19.16], [-2.22, 1.8, 19.29], [4.46, 6.01, 20.41], [-4.36, 3.49, 20.45], [-2.76, 4.27, 38.24], [-4.41, 2.73, 36.77], [-2.31, 1.95, 35.33], [-2.69, 4.15, 32.56], [-4.34, 2.61, 31.27], [-4.75, 4.85, 29.76], [-2.65, 4.07, 28.47], [4.52, 7.75, 25.81], [-2.16, 1.73, 24.29], [-2.56, 3.96, 22.91], [2.24, 8.78, 38.24], [0.59, 7.24, 36.77], [2.69, 6.46, 35.33], [2.31, 8.66, 32.56], [0.66, 7.13, 31.27], [0.25, 9.36, 29.76], [2.36, 8.58, 28.47], [0.76, 7.03, 25.81], [2.85, 6.27, 24.33], [2.47, 8.49, 22.96], [-5.27, 7.28, 38.24], [-6.91, 5.74, 36.77], [-4.81, 4.96, 35.33], [-5.19, 7.16, 32.56], [-6.84, 5.62, 31.27], [1.51, 2.6, 29.76], [-5.15, 7.08, 28.47], [-6.78, 5.57, 25.74], [-4.64, 4.73, 24.42], [-5.0, 6.84, 22.79], [-1.51, 8.03, 38.24], [-3.16, 6.49, 36.77], [-1.06, 5.71, 35.33], [-1.44, 7.91, 32.56], [-3.09, 6.37, 31.27], [5.26, 3.35, 29.76], [-1.4, 7.83, 28.47], [-3.0, 6.31, 25.78], [-0.89, 5.51, 24.35], [-1.29, 7.71, 22.9], [-0.26, 1.26, 38.24], [6.84, 4.99, 36.77], [0.19, 9.47, 35.33], [-0.19, 1.14, 32.56], [6.92, 4.87, 31.27], [-2.25, 1.84, 29.76], [-0.14, 1.06, 28.47], [6.95, 4.76, 25.72], [0.34, 9.25, 24.37], [-0.07, 0.9, 22.82], [0.99, 5.02, 38.24], [-0.66, 3.48, 36.77], [1.44, 2.7, 35.33], [1.06, 4.9, 32.56], [-0.59, 3.37, 31.27], [-1.0, 5.6, 29.76], [1.11, 4.82, 28.47], [-0.46, 3.26, 25.69], [1.59, 2.48, 24.16], [1.13, 4.87, 22.72], [4.74, 5.77, 38.24], [3.09, 4.24, 36.77], [5.19, 3.45, 35.33], [4.81, 5.65, 32.56], [3.16, 4.12, 31.27], [2.76, 6.36, 29.76], [4.86, 5.57, 28.47], [3.2, 4.0, 25.66], [-3.43, 8.51, 24.25], [4.89, 5.53, 22.8]], "largest_force_eV_per_A": 0.017}, "run_times": ["structure search with the learned potential PET-MAD and D3 (150 atoms): 203 s on 16 vCPUs (AMD EPYC).", "r²SCAN+rVV10 relaxation of a slab in our DFT code, 5 runs (70 to 150 atoms): 75 to 516 s each on 16 vCPUs (Intel Xeon).", "r²SCAN+rVV10 single point of a slab in our DFT code, 2 runs (150 atoms): 259 to 340 s each on 60 vCPUs (Intel Xeon).", "r²SCAN+rVV10 single point of a slab in our DFT code, 3 runs (70 to 80 atoms): 110 to 216 s each on 16 vCPUs (Intel Xeon)."]}